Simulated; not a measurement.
{"formula": "Sr4CaMn2O6S2", "space_group": "P-4m2", "property": "magnetocrystalline anisotropy and orbital moments", "method": {"name": "r²SCAN with spin–orbit coupling, by second variation with a local stand-in for r²SCAN's exchange–correlation kernel in the spins' response", "program": "dft", "known_error": "On 20 ferromagnetic metals in our tests, given their measured structures and orders, it had the measured easy direction for 15 and the anisotropy constant within a factor of two for 10, but another order can reverse its sign."}, "notes": ["These values belong to the calculated collinear order, which may well not be the real one, and another order would have others.", "The finest k-mesh has 1,600 points, with 142 empty bands and a smearing of 0.1 eV.", "An element's sites are numbered as they come in the structure.", "The remaining notes are on the crystal's structure and ground state.", "Without a U, r²SCAN can turn an insulating oxide or halide with moments into a metal.", "r²SCAN can give a metal moments that are too large, or that the real one lacks, and can choose the wrong order."], "caution": "The crystal's structure or ground state is in some doubt; see the notes after the results.", "structure": {"cell": {"a": 3.86, "c": 16.893}, "sites": [["Sr", "2g", 0, 0.5, 0.2041], ["Sr", "2g", 0, 0.5, 0.4199], ["Ca", "1a", 0, 0, 0], ["Mn", "2g", 0, 0.5, 0.6821], ["O", "2e", 0, 0, 0.3015], ["O", "2f", 0.5, 0.5, 0.3017], ["O", "2g", 0, 0.5, 0.5652], ["S", "2g", 0, 0.5, 0.8882]], "relaxed_in": "r²SCAN", "starting_structure": "a calculated one from the Materials Project"}, "values": {"anisotropy_constant_MJ_per_m3": null}, "ground_state": {"method": "r²SCAN", "program": "dft", "energy_above_hull_meV_per_atom": 93, "magnetic_order": "ferromagnetic", "kind_of_order_is_decided_in_this_method": false}, "notes_on_the_results": {"notes": ["None of the figures below is given as a value, since it is an oxide or a halide that comes out as a metal, which is often false and then spoils the anisotropy.", "Spin–orbit coupling is added to the collinear state by second variation. In r²SCAN the spin moments within atomic spheres are Mn 3.24, O1 0.03, O2 0.03, O3 0.12 μB. The net spin moment gives μ₀M = 0.37 T.", "The easy axis comes out as c. Spins at right angles to it, along a, cost 0.323 meV per magnetic atom more, so K = 0.41 MJ/m³.", "Orbital moments within atomic spheres, in second variation, with the spins along c and then along a, and positive where parallel to the atom's spin: Mn −0.022 and −0.008; O1 0.002 and 0.001; O2 0.002 and 0.001 μB.", "The remaining notes are on the crystal's structure and ground state.", "The magnetic order is undecided, since the lowest states are too close to rank with confidence.", "The ground state's Fermi level lies about 0.8 eV above a gap of about 0.4 eV, with 2 electrons between them for every 15 atoms."]}, "run_times": {"this_property": ["r²SCAN single point with force-theorem magnetic anisotropy, 2 runs (15 atoms, 200 k-points, spin-polarised): 60 s and 4.8 min (1,600-point k-mesh for the non-self-consistent bands) on 16 vCPUs (AMD EPYC).", "pymatgen, Ewald sums of magnetic dipoles: 1 s on 4 vCPUs (AMD EPYC).", "Together these used 93 vCPU-minutes."]}}